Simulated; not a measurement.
{"formula": "EuMgGa3", "space_group": "I-4m2", "property": "plasma frequency and Fermi velocity", "method": {"name": "r²SCAN", "program": "The DFT code and BoltzTraP2 26.3.1", "known_error": "In our tests on 28 metals, its plasma frequencies missed the measured ones by 13% in the median and were mostly too high, most of all in the magnets Fe and FeSn, at 1.7 and 2.6 times the measured."}, "notes": ["BoltzTraP2 interpolated the bands from 180 irreducible k-points. The sums over the Fermi surface are at 300 K, without spin–orbit coupling. The plasma frequency is Drude's, unscreened. All electrons are taken to have one mean free path λ, which isn't calculated. Correlations that make electrons heavier are left out.", "These are the figures of the magnetic order that is given, and can change much with that order.", "The remaining notes are on the crystal's structure and ground state.", "r²SCAN puts Eu's filled 4f levels too high, which narrows the gap of a compound of divalent Eu or closes it, and its volume can be 5% too small.", "r²SCAN can choose the wrong magnetic order in a metal."], "caution": "The crystal's structure or ground state is in some doubt; see the notes after the results.", "structure": {"cell": {"a": 4.306, "c": 11.328}, "sites": [["Eu", "2a", 0, 0, 0], ["Mg", "2c", 0, 0.5, 0.25], ["Ga", "2d", 0, 0.5, 0.75], ["Ga", "4e", 0, 0, 0.3905]], "relaxed_in": "r²SCAN", "starting_structure": "a calculated one from the Materials Project"}, "values": {"plasma_frequency_eV": 3.9, "rms_fermi_velocity_1e5_m_per_s": 6.25, "resistivity_times_mean_free_path_1e-16_ohm_m2": 22.0, "lowest_plasma_frequency_eV": 2.92, "highest_plasma_frequency_eV": 4.3, "resistivity_times_mean_free_path_along_best_axis_1e-16_ohm_m2": 18.6, "resistivity_times_mean_free_path_along_worst_axis_1e-16_ohm_m2": 34.9, "spin_polarisation_of_current_percent": -34}, "ground_state": {"method": "r²SCAN", "program": "dft", "energy_above_hull_meV_per_atom": 0, "magnetic_order": "ferromagnetic", "kind_of_order_is_decided_in_this_method": false}, "notes_on_the_results": {"notes": ["The plasma frequency is 4.30 eV in the ab plane and 2.92 along c, with a root mean square of 3.90.", "The resistivity times λ is 18.6 × 10⁻¹⁶ Ω m² in the ab plane and 34.9 along c, with a harmonic mean of 22.0.", "The mean plasma frequency is 2.24 eV for the majority spin and 3.19 eV for the minority spin, which add in squares. In these sums the two spins have 0.19 and 0.12 states per eV and atom, with root-mean-square velocities of 4.61 and 8.17 × 10⁵ m/s. With one relaxation time, the current's spin polarisation is 34%, in favour of the minority spin.", "The remaining notes are on the crystal's structure and ground state.", "The magnetic order is undecided, since the lowest states are too close to rank with confidence."]}, "run_times": {"this_property": ["r²SCAN single point with band energies (5 atoms, 1,024 k-points, bands at 87 k-points, spin-polarised): 45 s on 4 vCPUs (Intel Xeon).", "r²SCAN single point with band energies, 2 runs (5 atoms, 1,024 k-points, spin-polarised): 20 s (bands at 180 k-points) and 39 s (bands at 320 k-points) on 16 vCPUs (Intel Xeon).", "BoltzTraP2, band interpolation and Boltzmann transport, 2 runs (5 atoms, 12 bands): 32 s (87 irreducible k-points) and 32 s (180 irreducible k-points) on 4 vCPUs (AMD EPYC).", "Together these used 23 vCPU-minutes."]}}